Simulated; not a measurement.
{"formula": "Zr6FeIn2", "space_group": "P-62m", "property": "magnetocrystalline anisotropy and orbital moments", "method": {"name": "r²SCAN with spin–orbit coupling, in the projected form, by second variation, summed by tetrahedra", "program": "dft", "known_error": "On 20 ferromagnetic metals in our tests, given their measured structures and orders, it had the measured easy direction for 16 and the anisotropy constant within a factor of two for 10, but another order can reverse its sign. r²SCAN has no unique form for spins that can tilt. On 60 random magnets with small cells, in the DFT code but with smearing, older PAW data and coarser k-meshes, the spin–orbit part in its multicollinear form, which we trust less, differed from the projected form's by a median of 21%, and had the other sign for 6. In the projected form, second variation came within 10% of self-consistent runs for 56 of the 58 of those that had both."}, "notes": ["The anisotropy is for 0 K, and includes the dipolar energy. We haven't tested the orbital moments against measurements.", "An element's sites are numbered as they come in the structure.", "The remaining notes are on the crystal's structure and ground state.", "r²SCAN puts the magnetic metals Cr, Fe and Co too low in energy beside many of their compounds, so one that has been made can seem unstable, most of all where that element is among its competing phases.", "r²SCAN can give a metal moments that are too large, or that the real one lacks, and can choose the wrong order."], "values": {"anisotropy_constant_MJ_per_m3": 0.078, "anisotropy_energy_meV_per_magnetic_atom": 0.095, "easy_axis": "c", "hard_axis": "a", "direction_is_clear_of_the_k_point_error": true, "orbital_moments_μB": {"spins along c": {"Zr1": -0.005, "Zr2": -0.008, "Fe": 0.034}, "spins along [120]": {"Zr1": -0.003, "Zr2": -0.013, "Fe": 0.034}}}, "structure": {"cell": {"a": 8.15, "c": 3.396}, "sites": [["Zr", "3f", 0.3847, 0, 0], ["Zr", "3g", 0.7573, 0, 0.5], ["Fe", "1a", 0, 0, 0], ["In", "2d", "1/3", "2/3", 0.5]], "relaxed_in": "r²SCAN", "starting_structure": "a calculated one from the Alexandria database"}, "ground_state": {"method": "r²SCAN", "program": "dft", "energy_above_hull_meV_per_atom": 53, "magnetic_order": "antiferromagnetic"}, "notes_on_the_results": {"notes": ["In the calculated order, spins are parallel out to 6.79 Å, and opposed in 2/3 of the Fe–Fe pairs at 8.15 Å and in 2/3 at 8.83 Å. The real crystal's pattern can be another.", "Spin–orbit coupling is added to the collinear state by second variation. In r²SCAN the spin moments within atomic spheres are Zr1 ±0.08 and ±0.04; Zr2 ±0.19; Fe ±1.62 μB.", "The easiest direction is c. Spins along [120] cost 0.095 meV per magnetic atom more, and along a, the hardest, 0.340. The barrier between the first two is K = 0.078 MJ/m³, to within about 0.022 from the k-points and how they are summed. The order has less symmetry than the crystal, and this is for the domain whose spins are reversed by the shortest step along [110] and kept by that along a.", "In meV per magnetic atom, the energy along [120] less that along c is made of +0.141 from spin–orbit coupling in second variation with smearing, −0.053 from removing the smearing and +0.007 from the dipolar fields between the atoms (without a sample's shape). Half the change in each element's spin–orbit energy is Zr +0.142, Fe −0.026, In +0.031. That splits what two elements cause together equally between them, and would add up to the first part if second order were exact.", "Orbital moments are means over a site's atoms, projected on orthogonalised (Löwdin) atomic orbitals, in second variation, and positive where parallel to the atom's spin.", "The dipolar part is summed over the spin density of the run without spin–orbit coupling. It leaves out each atom's field on itself, taking an atom to be all the points that lie nearest to it.", "In its projected form, r²SCAN sees the spin density only along the direction that is being tested, so a tilt of the spins away from that direction has no exchange field.", "The finest k-mesh has 1,320 points. The directions' energies are summed on it by tetrahedra, which have no smearing but converge more slowly with the k-mesh. The density, the spin and orbital moments and the elements' shares have a Gaussian smearing of 0.1 eV. The PAW data and the cutoff, of 561 eV, are the defaults of the DFT code."]}, "run_times": {"this_property": ["r²SCAN single point (18 atoms, 165 k-points, spin-polarised): 50 s on 8 vCPUs (Intel Xeon).", "NumPy and SciPy, dipolar sum over the spin density: 6 s on 8 vCPUs (Intel Xeon).", "r²SCAN single point with force-theorem magnetic anisotropy, continued from the converged state (18 atoms, 165 k-points, 1,320-point k-mesh for the non-self-consistent bands, spin-polarised): 14 min on 8 vCPUs (Intel Xeon).", "Together these used 2.0 vCPU-hours."]}}